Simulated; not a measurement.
{"formula": "Ac2Zn6Si3", "space_group": "P-62m", "property": "orbital make-up of the electronic states", "method": {"name": "r²SCAN, with Löwdin's projections of the states", "program": "our DFT code", "known_error": "In our tests on 61 crystals, our DFT code and VASP agreed within 0.05 eV on a centre and 1 point on a share nine times in ten, but another choice of orbitals often changes a share by 10 to 60% of itself, and typically moves a centre by 0.1 eV, or by 0.3 for an early metal's d and 0.7 for a metal's p."}, "notes": ["Our DFT code projects the states on free atoms' orbitals, made orthogonal by Löwdin's method, and our own script averages over energy, so counts and shares are approximate.", "A shell's centre is the mean energy of the middle 80% of its filled states, over all its element's atoms, and its marks are the means around their 10% and 90% points. Its count includes its share of the bonds, so a formally empty shell has one too.", "In our tests against measurement (in arXiv:1505.05245 and arXiv:2007.11150), r²SCAN put the d states of Zn and Cd 1.6 to 3.2 eV too high.", "Energies are from the Fermi level, and states are counted down to −12 eV, or −17 for Ac 6d, Zn 3d and Si 3p. A shell may have gaps between its marks, so its centre is a mean and needn't be a level. Weight in a distant band can pull a mark far out, and the centre too.", "Densities of states are of both spins, and are converged to about 5%, except beside narrow peaks and in dips. Those at the Fermi level are averaged over about 0.1 eV, so beside a steep edge they take in its tail.", "The d shell of Ac is wide enough to take in part of the neighbours' states, so its weight in the filled states and at the Fermi level can be too high.", "The f shell of Ac is empty in the free atom, so its count is mixed in from other states, and its weight in the filled states and at the Fermi level depends much on the projection.", "The values leave out spin–orbit coupling."], "caution": "Some of these results are doubtful; see the notes after them.", "structure": {"cell": {"a": 7.706, "c": 4.208}, "sites": [["Ac", "2c", "1/3", "2/3", 0], ["Zn", "3f", 0.1867, 0, 0], ["Zn", "3g", 0.7033, 0, 0.5], ["Si", "3g", 0.3636, 0, 0.5]], "relaxed_in": "r²SCAN", "starting_structure": "a calculated one from the Open Quantum Materials Database"}, "values": {"filled_shells": {"Ac 6d": {"electrons_per_atom": 2.8, "centre_eV": -3.41, "lower_mark_eV": -8.7, "upper_mark_eV": -0.8}, "Ac 5f": {"electrons_per_atom": 0.6, "centre_eV": -3.57, "lower_mark_eV": -8.5, "upper_mark_eV": -0.9}, "Zn 3d": {"electrons_per_atom": 10.0, "centre_eV": -8.06, "lower_mark_eV": -8.5, "upper_mark_eV": -7.6}, "Si 3p": {"electrons_per_atom": 3.6, "centre_eV": -3.43, "lower_mark_eV": -7.7, "upper_mark_eV": -1.5}}, "states_at_the_fermi_level_per_eV_per_atom": 0.096, "mean_states_per_eV_per_atom_in_ranges_from_the_fermi_level": {"−1.5 to 0 eV": 0.23, "−0.3 to 0 eV": 0.051, "0 to 0.3 eV": 0.21, "0 to 1.5 eV": 0.42}, "shares_at_the_fermi_level_percent": {"Ac 6d": 35, "Si 3p": 14, "Ac 5f": 6, "Zn 3d": 2, "the rest": 44}, "states_at_the_fermi_level_per_eV_per_atom_of_its_element": {"Ac 6d": 0.18, "Ac 5f": 0.03, "Zn 3d": 0.003, "Si 3p": 0.049}}, "ground_state": {"method": "r²SCAN", "program": "our DFT code", "energy_above_hull_meV_per_atom": 12, "magnetic_order": "none"}, "notes_on_the_results": {"notes": ["Within 1.5 eV of the Fermi level the density of states, per eV and atom and averaged over about 0.1 eV, is highest (0.66) at +0.90 eV. Within 1.5 eV of the Fermi level it is lowest (0.042) at −0.15 eV.", "The rest of the states lies in shells that aren't named, such as most elements' outer s, or in no orbital, as between the atoms. At the Fermi level it is so large that the named shells are a poor description. Most metals' empty p shells aren't projected on, so their neighbours' counts and shares take in part of that weight."]}, "run_times": {"this_property": ["Our DFT code, r²SCAN single point with density of states (11 atoms, 324 k-points, 1,600-point k-mesh for the density of states): 21 s on 16 vCPUs (AMD EPYC)."]}}